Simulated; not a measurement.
{"formula": "La2Ag4GaAl3", "space_group": "P-4m2", "property": "optical response and colour of a metal", "method": {"name": "r²SCAN", "program": "dft", "known_error": "In our tests on 21 metals, its reflectance near 633 nm missed the measured one by 4 percentage points in the median, but by 19 to 28 in copper, TiN and AuAl₂, and in an earlier test by 38 in VN."}, "notes": ["The spectrum is that of independent particles, without local fields or spin–orbit coupling. The free electrons' damping isn't calculated, but taken as 0.1 eV. The transitions between bands are smeared by 0.1 eV, and their lifetimes, which would smooth peaks and dips, are left out.", "A reflectance is a flat surface's at normal incidence, and the colour is that of its mirror reflection in daylight. They and ε are means over polarisations. The film is free-standing and has that mean ε, and the sunlight is AM1.5G. The sphere is far smaller than the wavelength, and a value for a range is a mean over photon energy. The dip is the lowest clear local minimum from 390 to 750 nm, and its place is only rough.", "r²SCAN puts the filled d bands of Ag too high, so any transitions from them begin too low, in a true metal by some tenths of an eV. r²SCAN misplaces the f levels of La, so the transitions from or to them are unreliable.", "The lowest plasmon is taken as the first energy at which ε₁ rises through zero with an ε₂ under 2, or under 5 if that zero is sharp. The strongest peak of energy loss can lie far higher. Over 8 eV ε₁ often grazes zero, so the plasmon can be many eV wide, and another zero could have counted. Its energy hasn't been tested against measurement."], "structure": {"cell": {"a": 4.453, "c": 10.748}, "sites": [["La", "2g", 0, 0.5, 0.2534], ["Ag", "1a", 0, 0, 0], ["Ag", "1b", 0.5, 0.5, 0], ["Ag", "2g", 0, 0.5, 0.6305], ["Ga", "1c", 0.5, 0.5, 0.5], ["Al", "1d", 0, 0, 0.5], ["Al", "2g", 0, 0.5, 0.8697]], "relaxed_in": "r²SCAN", "starting_structure": "a calculated one from the Alexandria database"}, "values": {"unscreened_plasma_energy_of_free_electrons_eV": 4.74, "least_unscreened_plasma_energy_over_polarisations_eV": 3.79, "polarisation_of_plasmon_and_onset": "across c", "lowest_plasmon_eV": 11.66, "interband_onset_eV": null, "reflectance_percent": {"450 nm": 51, "550 nm": 55, "633 nm": 58, "650 nm": 58}, "permittivity_at_633_nm": {"ε1": -7.0, "ε2": 15}, "dip_in_reflectance": {"wavelength_nm": 390, "reflectance_percent": 35}, "interband_ε2": {"0.5 eV": 68, "0.75 eV": 40, "1 eV": 24, "1.25 eV": 21, "1.5 eV": 18, "2 eV": 14, "3 eV": 6.8, "5 eV": 8.3}, "plasmonic_quality_−ε1/ε2_at_633_nm": 0.47, "colour_CIELAB": {"L*": 79, "a*": -1, "b*": 5, "C*": 5}, "sunlight_absorbed_by_an_opaque_piece_percent": 37, "daylight_through_a_10_nm_film_percent": 33, "width_of_hyperbolic_range_eV": 0.0, "absorption_of_a_small_sphere_in_water_um2_per_um3": {"400 to 700 nm": 26, "700 to 1350 nm": 6.3}, "mean_interband_ε2_from_800_to_2500_nm": 31}, "ground_state": {"method": "r²SCAN", "program": "dft", "energy_above_hull_meV_per_atom": 62, "magnetic_order": "none"}, "notes_on_the_results": {"notes": ["The free electrons' plasma energy is 4.74 eV (5.1 across c and 3.8 along c). The plasmon is given for light polarised across c, where the crystal conducts best. That polarisation's ε₁ first rises through zero at 3.10 eV, but with an ε₂ of 6.0 that is too damped to count as a plasmon. The lowest zero that is sharp, or has little loss, is the plasmon at 11.66 eV.", "Up to 8 eV, the mean ε₂ of the transitions between bands has a local peak of 9.8 at 3.9 eV. For light polarised across c, the ε₂ of the transitions between bands is already over 1 at 0.3 eV, the lowest energy that is looked at, so no onset is given. A clear window, in which it stays under 1 just above the plasmon, is looked for only where the plasmon lies under 5 eV.", "At 633 nm, by axis, ε is −9.6 + 18i across c and −1.8 + 9.1i along c. Depending on the polarisation, it reflects 64% across c and 45% along c, a contrast of 19 points.", "Between 0.5 and 5 eV, a small sphere of it in water absorbs with its most prominent peak at 2.88 eV, where its cross-section for each volume is 45 μm² per μm³ and ε is −2.9 + 5.7i for the polarisation that absorbs most. By 5 eV that cross-section has risen further, to 65. The sphere's plasmon needs ε₁ near −3.5 and a small ε₂.", "From 4.41 eV to 4.82 eV, ε₁ is negative for one polarisation and positive for another, and that is the widest of several such stretches. But to count as hyperbolic it has to be larger in size than ε₂ in both, and no such range is 0.05 eV wide. Within that stretch it comes nearest at 4.68 eV, where ε is −1.9 + 8.3i across c and 0.33 + 9.0i along c."]}, "run_times": {"this_property": ["r²SCAN single point with independent-particle optics (10 atoms, 294 k-points, 147-point k-mesh for the optics, 148 bands, k·p interpolation between the k-points): 1.9 min on 4 vCPUs (AMD EPYC)."]}}